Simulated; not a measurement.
{"material": "amorphous Al₈₂Si₁₈ oxide", "family": "amorphous high-κ oxides", "design": {"base": "Al", "second": "Si", "second_percent": 18, "third": null, "third_percent": 0, "fourth": null, "fourth_percent": 0, "nitrogen": 0}, "nominal_atomic_percent": {"Al": 31.66, "O": 61.39, "Si": 6.95}, "method": "One cell of this glass, which learned potentials quenched from the melt and DFT then relaxed. One cell's values scatter about the glass's. Springs kept the hot anions from pairing. So fast a quench leaves more disorder than a real glass has, and the composition may really crystallise or unmix. VASP then calculated the cells in r²SCAN+rVV10 at one k-point, without spin. A cell counts as relaxed if no force is over 0.15 eV/Å. A learned potential proposes how the ions follow a strain or a field, and directions in which it slides are pinned. That can leave one cell's modulus a fifth too high. The moduli are Voigt's averages, an upper bound. Neighbours are counted within 1.32 times the cation's usual distance to its three nearest anions, and their means are over the cations. The mean bond length averages each kind of bond's median. The formation energy is from the elements' crystals and molecules, whose runs had their own cutoff and k-meshes, with no correction. The electrons' responses are plain r²SCAN's. The spectrum is of independent electrons on a finer mesh, with the empty bands raised by HSE06's shift. Tauc's line is fitted where α is 30,000 to 200,000 per cm, and no gap is given where it ends well below the cells' lowest transitions. The index is at 633 nm, from ε∞ in a finite field, with that spectrum's dispersion.", "check_against_measurements": {"summary": "Against measurements on dense films and bulk glasses of oxides and oxynitrides, this method's mean error, and its root-mean-square error in a change, were: density 1% low and 5% (45 cases); Young's modulus 18% low and 21% (29 cases); index 1% high and 3% (34 cases); dielectric constant κ 3% low and 37% (76 cases); Tauc gap 13% low and 23% (31 cases, and 1 with no value). Over amorphous materials of all sorts, they were 1% high and 2% for 50 bond lengths, and 1% high and 13% for 53 coordination numbers. No formation energy or thermal conductivity was compared.", "properties": {"density": {"bar": "met", "least_change_taken_as_resolved": "12%"}, "Young's modulus": {"bar": "missed, with an error in a change of 21% (23% among films), against a bar of 11% and 64% for predicting no change", "least_change_taken_as_resolved": "26%"}, "refractive index": {"bar": "missed, with an error in a change of 4.1% among films, against a bar of 3.5% and 19% for predicting no change", "least_change_taken_as_resolved": "7%"}, "dielectric constant κ": {"bar": "missed, with an error in a change of 37% (45% among films), against a bar of 15% and 90% for predicting no change", "least_change_taken_as_resolved": "57%"}, "Tauc gap": {"bar": "missed, with an error in a change of 23%, against a bar of 9% and 39% for predicting no change", "least_change_taken_as_resolved": "26%"}, "mean bond length": {"bar": "missed, with an error in a change of 2.7% among films, against a bar of 2% and 22% for predicting no change", "least_change_taken_as_resolved": "4%"}, "mean coordination number": {"bar": "missed, with an error in a change of 13% (15% among films), against a bar of 10% and 69% for predicting no change", "least_change_taken_as_resolved": "17%"}}}, "atoms_in_the_cell": {"Al": 32, "O": 62, "Si": 7}, "density_g_per_cm3": 3.17, "youngs_modulus_gpa": 152.076, "mean_coordination": 4.564, "mean_bond_length_angstrom": 1.797, "formation_energy_ev_per_atom": -3.157, "bulk_modulus_gpa": 117.622, "shear_modulus_gpa": 59.196, "failures": [], "structure_from_the_learned_potential": {"cubic_cell_side_angstrom": 10.249, "positions_angstrom": {"Al": [[5.255, 0.58, 8.801], [2.412, 9.814, 4.432], [5.528, 8.446, 1.041], [0.904, 0.476, 0.066], [0.125, 8.789, 2.0], [9.342, 3.631, 3.796], [1.7, 7.755, 8.923], [10.112, 5.188, 9.987], [3.967, 5.173, 5.618], [2.87, 7.662, 2.378], [10.211, 8.938, 6.092], [7.45, 9.18, 2.648], [4.479, 4.766, 2.325], [6.093, 6.481, 3.76], [8.112, 10.003, 9.916], [4.349, 3.009, 7.358], [5.244, 0.894, 5.81], [6.76, 5.797, 0.421], [6.82, 2.03, 3.192], [8.889, 6.391, 5.554], [7.774, 9.543, 7.148], [3.354, 10.022, 0.457], [1.366, 2.784, 8.231], [9.464, 7.431, 8.153], [7.638, 3.06, 9.074], [9.887, 4.251, 6.978], [4.667, 7.606, 8.769], [1.203, 1.346, 2.717], [8.737, 6.355, 2.486], [1.43, 5.511, 2.202], [2.917, 4.867, 9.744], [0.157, 1.345, 5.677]], "O": [[1.219, 10.135, 5.664], [8.178, 1.599, 10.206], [0.112, 2.142, 4.029], [4.277, 1.253, 10.224], [0.709, 8.232, 7.535], [3.103, 6.601, 9.155], [5.179, 1.836, 4.232], [4.786, 4.836, 7.276], [0.772, 1.374, 8.908], [4.272, 4.099, 0.469], [9.761, 9.749, 0.626], [5.332, 7.282, 5.207], [2.616, 1.329, 3.944], [2.008, 9.24, 9.83], [3.422, 3.429, 2.844], [1.006, 9.827, 3.114], [1.169, 7.359, 1.898], [6.009, 2.527, 6.512], [1.831, 5.447, 3.903], [6.954, 0.294, 8.48], [3.322, 6.056, 1.926], [6.206, 9.654, 6.199], [8.347, 3.163, 7.394], [4.744, 9.244, 9.642], [4.015, 8.386, 7.303], [6.991, 9.462, 0.926], [8.477, 8.757, 8.689], [6.129, 7.07, 7.834], [7.715, 2.975, 4.633], [2.605, 7.971, 4.134], [8.909, 8.153, 2.686], [3.565, 3.335, 5.61], [8.92, 3.809, 10.203], [2.189, 0.807, 1.272], [6.879, 4.879, 9.038], [0.514, 4.323, 8.518], [6.158, 7.944, 2.701], [5.881, 2.621, 9.206], [5.846, 2.474, 1.739], [0.201, 2.002, 1.346], [8.561, 8.083, 6.272], [8.436, 6.19, 0.749], [2.995, 3.459, 8.511], [6.166, 5.338, 2.03], [7.392, 0.424, 3.428], [0.248, 6.847, 9.506], [9.562, 4.657, 5.275], [2.631, 6.175, 6.14], [0.679, 2.747, 6.6], [9.922, 5.012, 2.616], [1.447, 4.796, 0.566], [7.013, 5.005, 6.275], [9.13, 0.248, 6.341], [8.283, 2.925, 2.389], [4.309, 1.178, 7.393], [3.899, 8.906, 1.737], [9.163, 5.907, 7.324], [5.548, 7.0, 0.051], [7.849, 6.233, 4.045], [0.283, 7.314, 5.095], [4.098, 9.803, 5.124], [4.884, 5.169, 4.103]], "Si": [[7.298, 3.394, 6.116], [3.689, 2.547, 4.129], [4.882, 8.595, 5.979], [1.781, 6.693, 4.885], [5.032, 2.635, 0.393], [6.255, 5.521, 7.637], [9.006, 2.546, 1.007]]}}, "structure_relaxed_by_dft": {"cubic_cell_side_angstrom": 10.244, "positions_angstrom": {"Al": [[5.246, 0.58, 8.797], [2.41, 9.809, 4.429], [5.521, 8.443, 1.046], [0.903, 0.481, 0.07], [0.125, 8.778, 2.0], [9.337, 3.629, 3.792], [1.701, 7.757, 8.915], [10.11, 5.188, 9.985], [3.978, 5.18, 5.614], [2.87, 7.661, 2.39], [10.202, 8.932, 6.088], [7.442, 9.172, 2.653], [4.485, 4.759, 2.316], [6.09, 6.465, 3.752], [8.106, 9.998, 9.914], [4.35, 3.01, 7.352], [5.244, 0.895, 5.802], [6.766, 5.798, 0.413], [6.813, 2.037, 3.192], [8.877, 6.381, 5.557], [7.766, 9.536, 7.148], [3.353, 10.02, 0.459], [1.371, 2.782, 8.22], [9.459, 7.427, 8.157], [7.637, 3.054, 9.064], [9.881, 4.25, 6.977], [4.666, 7.605, 8.769], [1.206, 1.349, 2.716], [8.737, 6.344, 2.483], [1.442, 5.5, 2.208], [2.911, 4.867, 9.732], [0.152, 1.342, 5.675]], "O": [[1.21, 10.13, 5.657], [8.173, 1.596, 10.196], [0.109, 2.135, 4.027], [4.277, 1.256, 10.223], [0.707, 8.232, 7.532], [3.103, 6.598, 9.147], [5.176, 1.838, 4.222], [4.791, 4.833, 7.269], [0.778, 1.372, 8.9], [4.273, 4.111, 0.458], [9.753, 9.75, 0.635], [5.307, 7.257, 5.201], [2.614, 1.33, 3.945], [2.004, 9.236, 9.833], [3.415, 3.427, 2.824], [1.014, 9.819, 3.106], [1.169, 7.348, 1.911], [6.002, 2.529, 6.503], [1.827, 5.433, 3.913], [6.942, 0.292, 8.475], [3.326, 6.056, 1.943], [6.206, 9.641, 6.187], [8.34, 3.162, 7.385], [4.738, 9.241, 9.64], [4.011, 8.387, 7.304], [6.984, 9.458, 0.931], [8.475, 8.754, 8.693], [6.128, 7.082, 7.823], [7.701, 2.981, 4.619], [2.597, 7.965, 4.144], [8.899, 8.143, 2.678], [3.565, 3.34, 5.605], [8.914, 3.81, 10.194], [2.193, 0.813, 1.274], [6.878, 4.881, 9.034], [0.517, 4.315, 8.517], [6.153, 7.936, 2.704], [5.877, 2.622, 9.19], [5.845, 2.493, 1.738], [0.204, 2.004, 1.345], [8.553, 8.075, 6.279], [8.446, 6.181, 0.744], [2.998, 3.459, 8.504], [6.171, 5.344, 2.023], [7.379, 0.425, 3.429], [0.26, 6.842, 9.499], [9.544, 4.647, 5.277], [2.634, 6.169, 6.151], [0.675, 2.746, 6.593], [9.92, 4.998, 2.619], [1.452, 4.793, 0.57], [7.013, 5.013, 6.267], [9.119, 0.25, 6.339], [8.278, 2.921, 2.387], [4.307, 1.178, 7.385], [3.897, 8.903, 1.743], [9.157, 5.902, 7.33], [5.55, 6.999, 0.048], [7.848, 6.23, 4.044], [0.274, 7.302, 5.099], [4.095, 9.798, 5.12], [4.899, 5.139, 4.1]], "Si": [[7.293, 3.399, 6.107], [3.682, 2.553, 4.12], [4.878, 8.584, 5.973], [1.775, 6.682, 4.895], [5.029, 2.644, 0.387], [6.256, 5.529, 7.634], [9.002, 2.547, 1.004]]}}, "run_times": ["melt and quench on the learned potential PET-MAD-S 1.6, 6 runs (101 atoms): 2,700 to 3,076 s each on 4 vCPUs (Intel Xeon).", "r²SCAN+rVV10 relaxation in VASP, 6 runs (101 atoms): 212 to 840 s each on 16 vCPUs (AMD EPYC, Intel Xeon).", "r²SCAN response to a field in VASP, 4 runs (101 atoms): 374 to 779 s each on 16 vCPUs (AMD EPYC, Intel Xeon).", "r²SCAN+rVV10 force constants in VASP, 4 runs (101 atoms): 331 to 630 s each on 16 vCPUs (AMD EPYC, Intel Xeon).", "r²SCAN+rVV10 elastic constants in VASP, 6 runs (101 atoms): 494 to 608 s each on 16 vCPUs (AMD EPYC, Intel Xeon).", "HSE06 levels in VASP, 4 runs (101 atoms): 82 to 126 s each on 16 vCPUs (AMD EPYC, Intel Xeon).", "r²SCAN optical spectrum in VASP, 4 runs (101 atoms): 246 to 565 s each on 16 vCPUs (AMD EPYC, Intel Xeon)."]}